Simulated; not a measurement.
{"formula": "Fe5Ge", "space_group": "Cmmm", "property": "orbital make-up of the electronic states", "method": {"name": "r²SCAN, with Löwdin's projections of the states", "program": "our DFT code", "known_error": "In our tests on 61 crystals, our DFT code and VASP agreed within 0.05 eV on a centre and 1 point on a share nine times in ten, but another choice of orbitals often changes a share by 10 to 60% of itself, and typically moves a centre by 0.1 eV, or by 0.3 for an early metal's d and 0.7 for a metal's p."}, "notes": ["Our DFT code projects the states on free atoms' orbitals, made orthogonal by Löwdin's method, and our own script averages over energy, so counts and shares are approximate.", "A shell's centre is the mean energy of the middle 80% of its filled states, over all its element's atoms, and its marks are the means around their 10% and 90% points. Its count includes its share of the bonds, so a formally empty shell has one too.", "Energies are from the Fermi level, and states are counted down to −12 eV, or −17 for Ge 4s and Ge 4p. A shell may have gaps between its marks, so its centre is a mean and needn't be a level. Weight in a distant band can pull a mark far out, and the centre too.", "Densities of states are of both spins, and are converged to about 5%, except beside narrow peaks and in dips. Those at the Fermi level are averaged over about 0.1 eV, so beside a steep edge they take in its tail.", "The rest of the states lies in shells that aren't named, such as most elements' outer s, or in no orbital, as between the atoms. Most metals' empty p shells aren't projected on, so their neighbours' counts and shares take in part of that weight.", "The remaining notes are on the crystal's structure and ground state.", "r²SCAN puts the magnetic metals Cr, Fe and Co too low in energy beside many of their compounds, so one that has been made can seem unstable, most of all where that element is among its competing phases.", "r²SCAN can give a metal moments that are too large, or that the real one lacks, and can choose the wrong order."], "caution": "The crystal's structure or ground state is in some doubt; see the notes after the results.", "values": {"filled_shells": {"Fe 3d": {"electrons_per_atom": 6.8, "centre_eV": -2.68, "lower_mark_eV": -4.8, "upper_mark_eV": -0.9}, "Ge 4s": {"electrons_per_atom": 1.5, "centre_eV": -9.85, "lower_mark_eV": -11.8, "upper_mark_eV": -3.7}, "Ge 4p": {"electrons_per_atom": 3.3, "centre_eV": -4.62, "lower_mark_eV": -7.2, "upper_mark_eV": -1.4}}, "states_at_the_fermi_level_per_eV_per_atom": 0.54, "mean_states_per_eV_per_atom_in_ranges_from_the_fermi_level": {"−1.5 to 0 eV": 0.92, "−0.3 to 0 eV": 0.54, "0 to 0.3 eV": 0.57, "0 to 1.5 eV": 0.61}, "shares_at_the_fermi_level_percent": {"Fe 3d": 79, "Ge 4p": 7, "Ge 4s": 1, "the rest": 12}, "states_at_the_fermi_level_per_eV_per_atom_of_its_element": {"Fe 3d": 0.52, "Ge 4s": 0.046, "Ge 4p": 0.24}}, "structure": {"cell": {"a": 3.95, "b": 11.729, "c": 3.133}, "sites": [["Fe", "2a", 0, 0, 0], ["Fe", "4i", 0, 0.3305, 0], ["Fe", "4j", 0, 0.1638, 0.5], ["Ge", "2c", 0.5, 0, 0.5]], "relaxed_in": "r²SCAN", "starting_structure": "a calculated one from the Alexandria database"}, "ground_state": {"method": "r²SCAN", "program": "our DFT code", "energy_above_hull_meV_per_atom": 30, "magnetic_order": "ferromagnetic"}, "notes_on_the_results": {"notes": ["Within 1.5 eV of the Fermi level the density of states, per eV and atom and averaged over about 0.1 eV, is highest (1.37) at the lower end of that range. Within 1.5 eV of the Fermi level it is lowest (0.47) at −0.40 eV.", "The remaining notes are on the crystal's structure and ground state.", "Another structure of this formula, one from OQMD in space group P-3m1, lies 22 meV per atom below the crystal."]}, "run_times": {"this_property": ["Our DFT code, r²SCAN single point with density of states (6 atoms, 1,100 k-points, 6,804-point k-mesh for the density of states, spin-polarised): 59 s on 16 vCPUs (AMD EPYC)."]}}